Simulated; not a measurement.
{"formula": "CaAgSb", "space_group": "P6_3mc", "property": "surface energy and band edges", "of": {"face": "(1 0 -1 2)", "terminations": ["Ag, with Sb at 0.51 Å and 2 Ca at 0.78 Å beneath it as cut", "Sb, with Ag at 0.51 Å and 2 Ca at 0.66 Å beneath it as cut"]}, "method": {"name": "r²SCAN+rVV10 on a slab", "program": "dft"}, "notes": ["The slab's two sides differ, so its energy and stress are their means, and any pair of numbers is in the order of the terminations.", "The slab is bare and stoichiometric. A learned potential (PET-OMat) chose its cut.", "The values leave out spin–orbit coupling.", "The remaining notes are on the crystal's structure and ground state.", "With spin–orbit coupling a gap in r²SCAN+rVV10 is usually too narrow, so it needn't be nearer the real one than the gap without."], "caution": "Some of these results are doubtful; see the notes after them.", "values": {"mean_surface_energy_J_per_m2": null, "ionisation_energy_eV": null, "electron_affinity_eV": null}, "structure": {"cell": {"a": 4.718, "c": 7.642}, "sites": [["Ca", "2a", 0, 0, 0], ["Ag", "2b", "1/3", "2/3", 0.1928], ["Sb", "2b", "1/3", "2/3", 0.7847]], "relaxed_in": "r²SCAN+rVV10", "starting_structure": "a calculated one from the Open Quantum Materials Database", "slab": {"atoms": 42, "thickness_A": 19.5, "surface_cell": {"a": 4.72, "b": 11.19, "gamma": 90.0}}}, "ground_state": {"method": "r²SCAN+rVV10", "program": "dft", "energy_above_hull_meV_per_atom": 6, "magnetic_order": "none"}, "notes_on_the_results": {"notes": ["As cut, the slab has an electric field inside, from a polar cut or from charge that passes between its sides, and it wasn't relaxed. Another termination of this face needn't have one. Such a field tilts a slab's levels, and makes its energy depend on its thickness. So its figures are unreliable, and none is given as a value.", "The cut breaks 11.4 Ca–Sb (3.18 to 3.49 Å) and 7.6 Ag–Sb (2.81 to 3.12 Å) bonds per nm², besides 11.4 Ca–Ag (3.10 to 3.60 Å) and 3.8 Ca–Ca (3.82 Å) contacts, for the two new faces together.", "The remaining notes are on the crystal's structure and ground state.", "The crystal lies 6 meV per atom above another structure of this formula, one built by analogy with a form of CaAgAs, in space group P-62m.", "In r²SCAN+rVV10, a gap as narrow as this crystal's is often half the real one, or less."], "on_the_method": {"known_error": "None applies, since it gives no value."}}, "run_times": {"this_property": ["The learned potential PET-OMat, first guess at the structure, which DFT may not use (6 atoms): 9 s on 4 vCPUs (AMD EPYC).", "The learned potential PET-OMat, screening and relaxations of candidate slabs, 5 runs (at most 128 atoms): from 44 s (1 face) to 3.4 min (12 faces) on 16 vCPUs, summing to 7.0 min.", "r²SCAN+rVV10 single point, 22 runs: from 15 s (18 atoms, 144 k-points, cell with vacuum) to 9.9 min (84 atoms, 30 k-points, cell with vacuum) on 16 vCPUs, summing to 37 min.", "r²SCAN+rVV10 single point, 15 runs: from 4 s (6 atoms, 180 k-points) to 98 s (6 atoms, 1,512 k-points) on 4 vCPUs (AMD EPYC), summing to 6.7 min.", "r²SCAN+rVV10 relaxation in a fixed cell, 9 runs (cell with vacuum): from 22 s (24 atoms, 15 k-points, 6 steps) to 3.4 min (84 atoms, 16 k-points, 2 steps) on 16 vCPUs, summing to 10 min.", "r²SCAN+rVV10 single point with band energies, 4 runs (cell with vacuum): from 60 s (36 atoms, 24 k-points, bands at 22 k-points) to 6.2 min (84 atoms, 30 k-points, bands at 14 k-points) on 16 vCPUs, summing to 12 min.", "r²SCAN+rVV10 single point with band energies (6 atoms, 144 k-points, bands at 1 k-point): 5 s on 4 vCPUs (AMD EPYC).", "HSE06 single point (6 atoms, 144 k-points): 18 s on 16 vCPUs (AMD EPYC).", "HSE06 single point, 3 runs (cell with vacuum): from 48 s (30 atoms, 6 k-points) to 63 s (24 atoms, 12 k-points) on 16 vCPUs (AMD EPYC), summing to 2.8 min.", "Together these used 19 vCPU-hours.", "These runs were for 9 cuts of its faces together."]}}